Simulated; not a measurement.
{"formula": "Ta4Rh3", "space_group": "P6/mmm", "property": "Bader charges", "method": {"name": "r²SCAN, with Bader's analysis of the density", "program": "our DFT code", "known_error": "In our tests on over 100 crystals, our DFT code's and VASP's mean charges of an element differed by 0.01 e in the median, and by about 0.3 e at most, in perchlorates, where our DFT code's match a calculation with all the electrons."}, "notes": ["Sites are numbered by element in the order of the structure's list, and are given only where an element's atoms differ by 0.05 e or more.", "A Bader charge is not an oxidation state: in a salt it's usually smaller, and in an alloy it also counts how the atoms share the space.", "Our own script averages the atoms' charges, and gives any maximum of the density on a bond between two like atoms of a non-metal or metalloid to those atoms.", "Electrons between the atoms, as in an electride, count as an atom's unless the density has a maximum there.", "The values leave out spin–orbit coupling."], "structure": {"cell": {"a": 5.14, "c": 4.943}, "sites": [["Ta", "2c", "1/3", "2/3", 0], ["Ta", "2e", 0, 0, 0.248], ["Rh", "3g", 0.5, 0, 0.5]], "relaxed_in": "r²SCAN", "starting_structure": "a calculated one from the Alexandria database"}, "values": {"mean_charges_e": {"Ta": 0.76, "Rh": -1.01}, "charges_of_unlike_sites_e": {"Ta1": 0.84, "Ta2": 0.67}, "mean_basin_volumes_Å3": {"Ta": 15.7, "Rh": 16.8}}, "ground_state": {"method": "r²SCAN", "program": "our DFT code", "energy_above_hull_meV_per_atom": 66, "magnetic_order": "none"}, "run_times": {"this_property": ["Our DFT code, r²SCAN single point with Bader charges (7 atoms, 10×10×10 k-mesh): 13 s on 4 vCPUs (AMD EPYC)."]}}